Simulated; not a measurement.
{"formula": "NdBi2O4Br", "space_group": "P4/mmm", "property": "point defect", "of": {"defect": "Nd on Bi's site"}, "method": {"name": "HSE06 supercell at one k-point, with the atoms held where r²SCAN left them after a search in PBEsol, and corrected for its size, with the 4f electrons of Nd held in the core, as many as Nd³⁺ has", "program": "VASP 6.6.1, with our DFT code for the band gap and the permittivities, and pydefect 0.10.1 for the correction", "known_error": "This sort of defect wasn't checked systematically, but donors' levels deeper than 0.1 eV were 0.3 eV from measured ones on average, and anion vacancies' 0.5 eV; any level at which the 4f shell of Nd gains or loses an electron is missing, and so is any charge that needs one; it binds localised holes less deeply than our study in r²SCAN, by up to 2 eV in the widest gaps."}, "notes": ["Charges from +4 to −2 were calculated, in a supercell of 64 atoms whose images lie 11.2 Å apart. There, at one mean-value k-point, away from Γ, VASP relaxed 18 defect structures with PBEsol, and then, with r²SCAN, the best at each charge that the defect held. A relaxation stops, often at its first step in the second functional, once it is predicted to gain under 4 meV more in the first or 8 meV in the second, and that gain is counted. One that runs out of steps may have up to 50 meV left. The size correction (after Kumagai and Oba) uses a static permittivity of 15 to 35 by axis.", "An electron that might trap itself beside it wasn't sought. Only the nearest neighbours are listed, so longer bonds may be left out.", "The remaining notes are on the crystal's structure and ground state.", "Nd is calculated as trivalent, with its 4f electrons held in the core, so their moment and levels are left out. Its PAW file is pslibrary's, regenerated with an added f projector that was set by agreement with VASP.", "The gap in r²SCAN is typically 20 to 30% too narrow, by our tests.", "With spin–orbit coupling a gap in r²SCAN is usually too narrow, so it needn't be nearer the real one than the gap without.", "The ground state's values with spin–orbit coupling are our DFT code's without it, plus the changes that VASP finds in r²SCAN, since our DFT code can't add it with our PAW files that hold 4f electrons in the core."], "caution": "Some of these results are doubtful; see the notes after them.", "structure": {"cell": {"a": 3.945, "c": 9.344}, "sites": [["Nd", "1a", 0, 0, 0], ["Bi", "2h", 0.5, 0.5, 0.272], ["O", "4i", 0, 0.5, 0.1571], ["Br", "1b", 0, 0, 0.5]], "relaxed_in": "r²SCAN", "starting_structure": "a measured one from the Crystallography Open Database"}, "values": {"host_band_gap_eV": 2.14, "stable_charges": null, "transition_levels": [{"charges": "+3/0", "above_valence_band_eV": null, "below_conduction_band_eV": null}]}, "ground_state": {"method": "r²SCAN", "program": "our DFT code", "energy_above_hull_meV_per_atom": 0, "magnetic_order_without_4f_moments": "none"}, "notes_on_the_results": {"notes": ["VASP then ran HSE06 on four of the defect's structures and on the perfect cell, with the atoms held. Those are the states that were stable in r²SCAN or might become so, and the hybrid hasn't tested any other charge. The valence-band top is the perfect cell's highest level, moved by r²SCAN's step from its k-point to the true top, and the gap of 2.1 eV is HSE06's by our DFT code. These values leave out spin–orbit coupling, which narrows the ground state's gap by 0.17 eV. The 4f electrons of Nd are held in the core, so any band edge, level or trapping that they would bring is left out.", "The study in r²SCAN has these doubts. The closed shell at a charge of +2 came out unstable beside a stable open one, from whose structure it wasn't started. So a lower form or spin of it may have been missed, and its energy and levels aren't settled. The hybrid ran only on its structures, so a level beside a charge of +2 isn't settled here either.", "As the Fermi level rises through the gap, the defect's charge seems to go from +3 to 0. (+3/0) isn't settled, and came out 0.20 eV above the valence-band top and 1.94 eV below the conduction-band bottom. It takes more than one electron at once (negative U), and there the charge +2 lies 0.03 eV higher and +1 lies 0.54 eV higher. No negative state was found to be stable in the gap.", "Counting from the valence-band top, the study from r²SCAN's energies, in the same gap, has (+3/+1) at 0.10 eV; (+1/0) at 0.12 eV. That study's energy at a charge of +1 isn't plain r²SCAN's, whose self-interaction tends to spread a carrier. The trapped hole's energy is taken from its orbital, as calculated in the same structure without that carrier. Not all of that study's levels are settled.", "At a charge of 0, it has 4 O at 2.34 Å and 4 Br at 3.32 Å, where Bi had 4 O at 2.25 Å and 4 Br at 3.51 Å. At a charge of +3, with one unpaired electron and 88% of the atoms' spin on two O, it has 4 O at 2.30 to 2.39 Å and 3 Br at 2.97 to 3.14 Å, where Bi had 4 O at 2.25 Å, and lies 0.7 Å off the site, and 2 O atoms have moved 0.7 to 0.8 Å towards the defect's site, and two O have formed a bond of 1.36 Å.", "At a charge of +3, HSE06 leaves a force of 1.3 eV/Å, net of any in the perfect cell, on an atom, so that state might gain up to some tenths of an eV by relaxing.", "That near the valence-band top, and at so high a charge, (+3/0) may not lie in the gap at all, given the error of the correction for the cell's size.", "The remaining notes are on the crystal's structure and ground state.", "The ground state's band edges weren't searched for again with spin–orbit coupling, so its gap with that may be too wide."]}, "run_times": {"this_property": ["Our DFT code, r²SCAN single point, 2 runs (8 atoms): 5 s (64 k-points) and 6 s (256 k-points) on 4 vCPUs (Intel Xeon).", "Our DFT code, HSE06 single point with band energies (8 atoms, 64 k-points, bands at 1 k-point): 20 s on 16 vCPUs (Intel Xeon).", "Our DFT code, r²SCAN single point with band energies (8 atoms, 128 k-points, bands at 4 k-points): 5 s on 4 vCPUs (AMD EPYC).", "Our DFT code, r²SCAN DFPT Γ-point phonons, permittivity and Born charges with their ground state (8 atoms, 100 k-points, 400-point k-mesh for the field's response in a reduced basis, 1,176-point k-mesh for the sum of the electric susceptibility): 61 s on 16 vCPUs (AMD EPYC).", "pydefect, finite-size charge corrections, 25 runs: 2 to 6 s each on 4 vCPUs, summing to 67 s.", "Its runs, timed or not, include those on the perfect crystal, and the semilocal search for the defect's structures."]}}